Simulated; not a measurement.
{"formula": "ZrCoRhSi2", "space_group": "I-4m2", "property": "orbital make-up of the electronic states", "method": {"name": "r²SCAN, with Löwdin's projections of the states", "program": "our DFT code", "known_error": "In our tests on 61 crystals, our DFT code and VASP agreed within 0.05 eV on a centre and 1 point on a share nine times in ten, but another choice of orbitals often changes a share by 10 to 60% of itself, and typically moves a centre by 0.1 eV, or by 0.3 for an early metal's d and 0.7 for a metal's p."}, "notes": ["Our DFT code projects the states on free atoms' orbitals, made orthogonal by Löwdin's method, and our own script averages over energy, so counts and shares are approximate.", "A shell's centre is the mean energy of the middle 80% of its filled states, over all its element's atoms, and its marks are the means around their 10% and 90% points. Its count includes its share of the bonds, so a formally empty shell has one too.", "Energies are from the Fermi level, and states are counted down to −12 eV, or −17 for Zr 4d and Si 3p. A shell may have gaps between its marks, so its centre is a mean and needn't be a level. Weight in a distant band can pull a mark far out, and the centre too.", "Densities of states are of both spins, and are converged to about 5%, except beside narrow peaks and in dips. Those at the Fermi level are averaged over about 0.1 eV, so beside a steep edge they take in its tail.", "The rest of the states lies in shells that aren't named, such as most elements' outer s, or in no orbital, as between the atoms. Most metals' empty p shells aren't projected on, so their neighbours' counts and shares take in part of that weight.", "The remaining notes are on the crystal's structure and ground state.", "r²SCAN puts the magnetic metals Cr, Fe and Co too low in energy beside many of their compounds, so one that has been made can seem unstable, most of all where that element is among its competing phases."], "caution": "The crystal's structure or ground state is in some doubt; see the notes after the results.", "values": {"filled_shells": {"Zr 4d": {"electrons_per_atom": 3.1, "centre_eV": -2.65, "lower_mark_eV": -7.0, "upper_mark_eV": -0.5}, "Co 3d": {"electrons_per_atom": 8.0, "centre_eV": -2.04, "lower_mark_eV": -4.1, "upper_mark_eV": -0.9}, "Rh 4d": {"electrons_per_atom": 8.4, "centre_eV": -3.79, "lower_mark_eV": -6.0, "upper_mark_eV": -1.5}, "Si 3p": {"electrons_per_atom": 2.9, "centre_eV": -4.26, "lower_mark_eV": -7.2, "upper_mark_eV": -1.6}}, "states_at_the_fermi_level_per_eV_per_atom": 0.37, "mean_states_per_eV_per_atom_in_ranges_from_the_fermi_level": {"−1.5 to 0 eV": 0.77, "−0.3 to 0 eV": 0.37, "0 to 0.3 eV": 0.39, "0 to 1.5 eV": 0.51}, "shares_at_the_fermi_level_percent": {"Zr 4d": 36, "Co 3d": 28, "Rh 4d": 14, "Si 3p": 13, "the rest": 9}, "states_at_the_fermi_level_per_eV_per_atom_of_its_element": {"Zr 4d": 0.66, "Co 3d": 0.52, "Rh 4d": 0.26, "Si 3p": 0.12}}, "structure": {"cell": {"a": 3.822, "c": 9.825}, "sites": [["Zr", "2a", 0, 0, 0], ["Co", "2c", 0, 0.5, 0.25], ["Rh", "2d", 0, 0.5, 0.75], ["Si", "4e", 0, 0, 0.3813]], "relaxed_in": "r²SCAN", "starting_structure": "a calculated one from the Open Quantum Materials Database"}, "ground_state": {"method": "r²SCAN", "program": "our DFT code", "energy_above_hull_meV_per_atom": 20, "magnetic_order": "antiferromagnetic"}, "notes_on_the_results": {"notes": ["Within 1.5 eV of the Fermi level the density of states, per eV and atom and averaged over about 0.1 eV, is highest (1.56) at −1.40 eV. Within 1.5 eV of the Fermi level it is lowest (0.32) at the upper end of that range.", "The remaining notes are on the crystal's structure and ground state.", "Only some starts reach its moments, and DFT often gives such a metal moments that the real one lacks, so this one's may not be real."]}, "run_times": {"this_property": ["Our DFT code, r²SCAN single point with density of states (10 atoms, 500 k-points, 2,916-point k-mesh for the density of states, spin-polarised): 1.8 min on 16 vCPUs (AMD EPYC)."]}}